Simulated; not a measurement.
{"formula": "Mn5(HAsO4)2(AsO4)2·4H2O", "space_group": "C2/c", "property": "electric field gradients and quadrupole couplings", "method": {"name": "r²SCAN+U (U = 1.7 eV on Mn)", "program": "dft", "known_error": "In our tests on 74 crystals, none a known magnet or with a U, 83 quadrupole couplings lay typically 10% from the measured ones, but small ones can be far off, and in four salts with nearly degenerate d orbitals Fe's Mössbauer splittings were mostly 1.6 to 3 times too large."}, "notes": ["The gradients are for atoms at rest. Vzz is the tensor's principal value of largest size. A coupling is the size of eQVzz/h, for the isotope's tabulated quadrupole moment Q (Stone, IAEA, INDC(NDS)-0833, 2021). A site's number counts its element's sites in the structure's order.", "The gradients are those of the magnetic state, whose order, uneven filling of the orbitals or slight distortion can give a site a gradient or an asymmetry that the structure's symmetry forbids. Where it makes a site's atoms differ, the largest is given. An NQR line leaves out the hyperfine field of that order, which would split it.", "Our tests had no ²H. Where water or a CH₃, NH₃ or NH₄ group turns, a measured coupling is an average, and can be far smaller.", "The remaining notes are on the crystal's structure and ground state.", "In our tests on oxides of divalent Mn or Ni, the gap in r²SCAN with a U was mostly too narrow, by up to 1.8 eV.", "r²SCAN+U can choose the wrong magnetic order, or give one to a crystal that really has none."], "caution": "Some of these results are doubtful; see the notes after them.", "values": {"sites": {"Mn1": {"Vzz_1e21_V_per_m2": 2.27, "asymmetry": 0.29, "isotope": "55Mn", "quadrupole_coupling_size_MHz": 18.1, "highest_NQR_line_MHz": 5.35}, "Mn2": {"Vzz_1e21_V_per_m2": 3.87, "asymmetry": 0.42, "isotope": "55Mn", "quadrupole_coupling_size_MHz": 30.9, "highest_NQR_line_MHz": 8.98}, "Mn3": {"Vzz_1e21_V_per_m2": -3.03, "asymmetry": 0.97, "isotope": "55Mn", "quadrupole_coupling_size_MHz": 24.2, "highest_NQR_line_MHz": 6.43}, "H1": {"Vzz_1e21_V_per_m2": 2.33, "asymmetry": 0.2, "isotope": "2H", "quadrupole_coupling_size_MHz": 0.161, "highest_NQR_line_MHz": 0.129}, "H2": {"Vzz_1e21_V_per_m2": 3.63, "asymmetry": 0.13, "isotope": "2H", "quadrupole_coupling_size_MHz": 0.251, "highest_NQR_line_MHz": 0.196}, "H3": {"Vzz_1e21_V_per_m2": 3.24, "asymmetry": 0.15, "isotope": "2H", "quadrupole_coupling_size_MHz": 0.224, "highest_NQR_line_MHz": 0.176}, "H4": {"Vzz_1e21_V_per_m2": 2.86, "asymmetry": 0.11, "isotope": "2H", "quadrupole_coupling_size_MHz": 0.198, "highest_NQR_line_MHz": 0.154}, "H5": {"Vzz_1e21_V_per_m2": 3.36, "asymmetry": 0.12, "isotope": "2H", "quadrupole_coupling_size_MHz": 0.232, "highest_NQR_line_MHz": 0.181}, "As1": {"Vzz_1e21_V_per_m2": 5.91, "asymmetry": 0.25, "Vzz_axis": "at 81° to its shortest bond (to O)", "isotope": "75As", "quadrupole_coupling_size_MHz": 44.4, "highest_NQR_line_MHz": 22.4}, "As2": {"Vzz_1e21_V_per_m2": -1.71, "asymmetry": 0.88, "Vzz_axis": "towards a neighbouring O", "isotope": "75As", "quadrupole_coupling_size_MHz": 12.9, "highest_NQR_line_MHz": 7.22}, "O1": {"Vzz_1e21_V_per_m2": -13.1, "asymmetry": 0.9, "isotope": "17O", "quadrupole_coupling_size_MHz": 8.08, "highest_NQR_line_MHz": 2.17}, "O2": {"Vzz_1e21_V_per_m2": 12.7, "asymmetry": 0.06, "isotope": "17O", "quadrupole_coupling_size_MHz": 7.84, "highest_NQR_line_MHz": 2.35}, "O3": {"Vzz_1e21_V_per_m2": 13.0, "asymmetry": 0.36, "isotope": "17O", "quadrupole_coupling_size_MHz": 8.04, "highest_NQR_line_MHz": 2.35}, "O4": {"Vzz_1e21_V_per_m2": -13.5, "asymmetry": 0.77, "isotope": "17O", "quadrupole_coupling_size_MHz": 8.37, "highest_NQR_line_MHz": 2.3}, "O5": {"Vzz_1e21_V_per_m2": 12.9, "asymmetry": 0.38, "isotope": "17O", "quadrupole_coupling_size_MHz": 7.97, "highest_NQR_line_MHz": 2.33}, "O6": {"Vzz_1e21_V_per_m2": 12.6, "asymmetry": 0.47, "isotope": "17O", "quadrupole_coupling_size_MHz": 7.82, "highest_NQR_line_MHz": 2.26}, "O7": {"Vzz_1e21_V_per_m2": 12.2, "asymmetry": 0.24, "isotope": "17O", "quadrupole_coupling_size_MHz": 7.57, "highest_NQR_line_MHz": 2.24}, "O8": {"Vzz_1e21_V_per_m2": 12.6, "asymmetry": 0.37, "isotope": "17O", "quadrupole_coupling_size_MHz": 7.83, "highest_NQR_line_MHz": 2.29}, "O9": {"Vzz_1e21_V_per_m2": 13.2, "asymmetry": 0.34, "isotope": "17O", "quadrupole_coupling_size_MHz": 8.16, "highest_NQR_line_MHz": 2.4}, "O10": {"Vzz_1e21_V_per_m2": -10.9, "asymmetry": 0.92, "isotope": "17O", "quadrupole_coupling_size_MHz": 6.74, "highest_NQR_line_MHz": 1.81}}}, "structure": {"cell": {"a": 18.051, "b": 9.311, "c": 9.824, "beta": 96.2}, "sites": [["Mn", "4e", 0, 0.1035, 0.25], ["Mn", "8f", 0.174, 0.0296, 0.862], ["Mn", "8f", 0.1842, 0.4145, 0.8139], ["H", "8f", 0.0201, 0.2928, 0.0155], ["H", "8f", 0.0374, 0.4518, 0.8567], ["H", "8f", 0.0658, 0.4113, 0.2757], ["H", "8f", 0.2075, 0.3721, 0.525], ["H", "8f", 0.2339, 0.1499, 0.5829], ["As", "8f", 0.0838, 0.1835, 0.5876], ["As", "8f", 0.1595, 0.2614, 0.1251], ["O", "8f", 0.0107, 0.3038, 0.5765], ["O", "8f", 0.0685, 0.2712, 0.1569], ["O", "8f", 0.076, 0.0649, 0.713], ["O", "8f", 0.08, 0.4876, 0.3428], ["O", "8f", 0.0841, 0.1043, 0.4337], ["O", "8f", 0.1639, 0.2381, 0.9541], ["O", "8f", 0.1629, 0.2753, 0.6344], ["O", "8f", 0.2017, 0.1213, 0.2102], ["O", "8f", 0.2061, 0.4114, 0.177], ["O", "8f", 0.2435, 0.4227, 0.4721]], "relaxed_in": "r²SCAN+U (U = 1.7 eV on Mn)", "starting_structure": "a calculated one from the Materials Project"}, "ground_state": {"method": "r²SCAN+U", "program": "dft", "energy_above_hull_meV_per_atom": 0, "magnetic_order": "ferrimagnetic"}, "notes_on_the_results": {"notes": ["By Löwdin's projections, As1's p orbital along the axis of Vzz holds 0.66 electrons, and the two across it 0.66 each on average; As2's p orbital along the axis of Vzz holds 0.67 electrons, and the two across it 0.67 each on average. These counts move charge from anions to cations, so they compare only between sites with like neighbours, and to about 0.03 electron. In our tests an imbalance of under 0.2 electron followed the gradient poorly.", "Where the asymmetry is near 1, Vzz's sign and axis say little.", "The remaining notes are on the crystal's structure and ground state.", "In rougher runs, whose k-points may differ, another magnetic order lies only 1.9 meV per Mn above the one that is given, and has a gap in r²SCAN+U that is about 0.4 eV narrower."]}, "run_times": {"this_property": ["r²SCAN+U single point with electric field gradients (78 atoms, 48 k-points, spin-polarised): 3.9 min on 16 vCPUs (Intel Xeon).", "r²SCAN+U single point (78 atoms, 48 k-points, spin-polarised): 5.7 min on 16 vCPUs (Intel Xeon).", "Together these used 2.6 vCPU-hours."]}}